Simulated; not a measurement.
{"formula": "HgCdTe2", "space_group": "Cm", "property": "point defect", "of": {"defect": "Te vacancy", "site": ["Te", "2a", 0.4376, 0, 0.812]}, "method": {"name": "r²SCAN+rVV10 supercell at one k-point, searched from several starting structures in PBEsol, corrected for its size, and set against HSE06's band edges", "program": "VASP 6.6.1, with our DFT code for the band edges and the permittivity, and pydefect 0.10.1 for the correction", "known_error": "Seven anion vacancies' levels were 0.6 eV from measured ones on average; formation energies were 0.5 eV off for Schottky and Frenkel pairs, nearly all in halides, and a like calculation of neutral oxygen vacancies was 0.8 eV off."}, "notes": ["Only the nearest neighbours are listed, so longer bonds may be left out.", "The remaining notes are on the crystal's structure and ground state.", "The ground state's two gaps alone don't show whether spin–orbit coupling has inverted the bands.", "With spin–orbit coupling a gap in r²SCAN+rVV10 is usually too narrow, unless the bands are inverted, so it needn't be nearer the real one than the gap without."], "caution": "Some of these results are doubtful; see the notes after them.", "structure": {"cell": {"a": 15.299, "b": 4.614, "c": 7.979, "beta": 100.05}, "sites": [["Hg", "2a", 0, 0, 0], ["Hg", "2a", 0.25, 0, 0.7497], ["Cd", "2a", 0.5001, 0, 0.4996], ["Cd", "2a", 0.7501, 0, 0.2491], ["Te", "2a", 0.1878, 0, 0.0629], ["Te", "2a", 0.4376, 0, 0.812], ["Te", "2a", 0.6872, 0, 0.5613], ["Te", "2a", 0.9374, 0, 0.3134]], "relaxed_in": "r²SCAN+rVV10", "starting_structure": "a calculated one from the Alexandria database"}, "values": {"host_band_gap_eV": 0.73, "stable_charges": [2, 0], "further_charges_may_be_stable": true, "transition_levels": [{"charges": "+2/0", "above_valence_band_eV": 0.39, "below_conduction_band_eV": 0.34}], "formation_energy_with_fermi_level_at_valence_band_top_eV": {"+2": 0.64, "0": 1.41}, "formation_energy_with_fermi_level_in_mid_gap_eV": 1.37, "growth_for_these_energies": {"favours_the_defect": "most", "chemical_potentials_from_elements_at_0_K_eV": {"Te": -0.32}, "in_equilibrium_with": ["elemental Hg", "solid CdTe from the Materials Project"]}, "opposite_growth": {"chemical_potentials_from_elements_at_0_K_eV": {"Te": 0.0}, "in_equilibrium_with": ["elemental Te"], "adds_to_formation_energy_eV": 0.32}}, "ground_state": {"method": "r²SCAN+rVV10", "program": "our DFT code", "energy_above_hull_meV_per_atom": 5, "magnetic_order": "none"}, "notes_on_the_results": {"notes": ["Charges from +2 to 0 were calculated, in a supercell of 48 atoms whose images lie 12.2 Å apart. There, at one mean-value k-point, away from Γ, VASP relaxed ten defect structures with PBEsol, and then, with r²SCAN+rVV10, the best at each charge that the defect held. A relaxation stops, often at its first step in the second functional, once it is predicted to gain under 4 meV more in the first or 8 meV in the second, and that gain is counted. One that runs out of steps may have up to 50 meV left. The size correction (after Kumagai and Oba) uses a static permittivity taken as 13.8 to 15.3 by axis. In our DFT code's perturbation theory with r²SCAN a polar vibration is too near zero in frequency to fix the permittivity, and that vibration is taken as real and very soft. That functional gives this crystal a direct gap of only 0.35 eV, so the permittivity is a rough one, from a coarse k-mesh that avoids the points of high symmetry. Of three sites it is on the one that is lowest at a charge of +2, by 0.12 and 0.29 eV in PBEsol. Its other charges were started only there, and on another site its levels may differ. Of the four sites that Te has, only three were calculated.", "Aligned by the mean electrostatic potential, HSE06's valence-band top lies 0.21 eV below r²SCAN+rVV10's, and its conduction-band bottom 0.21 eV above r²SCAN+rVV10's, whose gap is 0.30 eV with the supercell's settings. These values leave out spin–orbit coupling, which narrows the ground state's gap by 0.25 eV. Unless it is said below, a deep level stays put while those edges move, so its depth changes by that edge's shift.", "The level (+2/0) takes more than one electron at once (negative U), and there the charge +1 lies 0.32 eV higher by a hydrogen-like estimate.", "At a charge of +2, its nearest Cd (at first 2.82 Å away) moves about 0.65 Å outwards, and its 3 nearest Hg (at first 2.83 Å away) move about 0.7 Å outwards. At a charge of 0, one Hg atom nearby moves 1.8 Å towards the site, and then has 1 Cd at 2.86 Å and 2 Te at 3.42 Å.", "These energies put the crystal 5 meV per atom above its competing phases of other formulas, which is within the functional's error, so it is taken as level with them, which narrows the chemical potentials' range or fixes them.", "No run was made at a negative charge, since the search stops where PBEsol shows no level of the defect's own for more electrons, so such a state isn't ruled out.", "Another form of this crystal is 1 meV per atom lower, so this one may be unstable to a distortion that this supercell can't hold.", "The remaining notes are on the crystal's structure and ground state.", "In r²SCAN+rVV10, a gap as narrow as this crystal's is often half the real one, or less."]}, "run_times": {"this_property": ["Our DFT code, r²SCAN single point, 2 runs (8 atoms): 9 s (36 k-points) and 19 s (128 k-points) on 4 vCPUs (AMD EPYC).", "Our DFT code, r²SCAN single point with band energies (8 atoms, 80 k-points, bands at 141 k-points): 17 s on 16 vCPUs (AMD EPYC).", "Our DFT code, r²SCAN single point with band energies, 3 runs (8 atoms, 80 k-points): from 10 s (bands at 5 k-points) to 19 s (bands at 4 k-points) on 4 vCPUs (AMD EPYC), summing to 39 s.", "Our DFT code, HSE06 single point (8 atoms, 64 k-points): 2.7 min on 16 vCPUs (AMD EPYC).", "Our DFT code, r²SCAN DFPT permittivity and Born charges with their ground state (8 atoms, 36 k-points): 2.2 min on 16 vCPUs (AMD EPYC).", "Our DFT code, r²SCAN DFPT Γ-point phonons with their ground state (8 atoms, 36 k-points): 10 min on 16 vCPUs (AMD EPYC).", "pydefect, finite-size charge corrections, 8 runs: 2 to 3 s each on 4 vCPUs, summing to 21 s.", "Its runs, timed or not, include those on the perfect crystal, and any on an element, but not those behind its hull of competing phases."]}}